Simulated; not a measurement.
{"formula": "CsSrRhO3", "space_group": "C2/m", "property": "orbital make-up of the electronic states", "method": {"name": "r²SCAN, with Löwdin's projections of the states", "program": "our DFT code", "known_error": "In our tests on 61 crystals, our DFT code and VASP agreed within 0.05 eV on a centre and 1 point on a share nine times in ten, but another choice of orbitals often changes a share by 10 to 60% of itself, and typically moves a centre by 0.1 eV, or by 0.3 for an early metal's d and 0.7 for a metal's p."}, "notes": ["Our DFT code projects the states on free atoms' orbitals, made orthogonal by Löwdin's method, and our own script averages over energy, so counts and shares are approximate.", "A shell's centre is the mean energy of the middle 80% of its filled states, over all its element's atoms, and its marks are the means around their 10% and 90% points. Its count includes its share of the bonds, so a formally empty shell has one too.", "What a shell has below the lowest energy that is counted, as in the 2s bands of N, O and F, is left out, so its count can be short.", "Energies are from the Fermi level, and states are counted down to −12 eV, or −17 for Cs 5p. A shell may have gaps between its marks, so its centre is a mean and needn't be a level. Weight in a distant band can pull a mark far out, and the centre too.", "Densities of states are of both spins, and are converged to about 5%, except beside narrow peaks and in dips. Those at the Fermi level are averaged over about 0.1 eV, so beside a steep edge they take in its tail.", "The empty d shell of Cs isn't projected on, though those of Ca, Sr and Ba are. So the other atoms' figures take in part of that weight, and can read up to about a fifth higher than they would beside one of those three.", "The rest of the states lies in shells that aren't named, such as most elements' outer s, or in no orbital, as between the atoms. Most metals' empty p shells aren't projected on, so their neighbours' counts and shares take in part of that weight.", "The empty d shell of Sr is projected on for the shares, and not for the counts.", "The d shell of Sr is wide enough to take in part of the neighbours' states, so its weight at the Fermi level can be too high.", "These states are calculated without spin–orbit coupling, which would split Cs 5p.", "The remaining notes are on the crystal's structure and ground state.", "Without a U, r²SCAN can turn an insulating oxide or halide with moments into a metal.", "r²SCAN can give a metal moments that are too large, or that the real one lacks, and can choose the wrong order."], "caution": "The crystal's structure or ground state is in some doubt; see the notes after the results.", "structure": {"cell": {"a": 13.633, "b": 3.962, "c": 8.323, "beta": 105.27}, "sites": [["Cs", "4i", 0.1428, 0, 0.0647], ["Sr", "4i", 0.152, 0, 0.573], ["Rh", "4i", 0.4928, 0, 0.7023], ["O", "4i", 0.0067, 0, 0.3053], ["O", "4i", 0.345, 0, 0.6266], ["O", "4i", 0.3619, 0, 0.2368]], "relaxed_in": "r²SCAN", "starting_structure": "a calculated one from the Alexandria database"}, "values": {"filled_shells": {"Cs 5p": {"electrons_per_atom": 5.9, "centre_eV": -8.96, "lower_mark_eV": -9.7, "upper_mark_eV": -8.0}, "Rh 4d": {"electrons_per_atom": 7.3, "centre_eV": -3.37, "lower_mark_eV": -6.0, "upper_mark_eV": -0.9}, "O 2p": {"electrons_per_atom": 5.1, "centre_eV": -3.45, "lower_mark_eV": -5.8, "upper_mark_eV": -1.5}}, "states_at_the_fermi_level_per_eV_per_atom": 0.3, "mean_states_per_eV_per_atom_in_ranges_from_the_fermi_level": {"−1.5 to 0 eV": 0.46, "−0.3 to 0 eV": 0.24, "0 to 0.3 eV": 0.24, "0 to 1.5 eV": 0.24}, "shares_at_the_fermi_level_percent": {"Rh 4d": 55, "O 2p": 40, "Sr 4d": 3, "the rest": 3}, "states_at_the_fermi_level_per_eV_per_atom_of_its_element": {"Sr 4d": 0.052, "Rh 4d": 1.0, "O 2p": 0.24}}, "ground_state": {"method": "r²SCAN", "program": "our DFT code", "energy_above_hull_meV_per_atom": 43, "magnetic_order": "antiferromagnetic"}, "notes_on_the_results": {"notes": ["Within 1.5 eV of the Fermi level the density of states, per eV and atom and averaged over about 0.1 eV, is highest (1.35) at −1.30 eV. It stays above half of that from −1.48 to −1.12 eV. Unaveraged, it is under 0.002, as in a gap or a very light band, from about +0.69 to +0.94 eV.", "The remaining notes are on the crystal's structure and ground state.", "The ground state leaves out spin–orbit coupling, which is strong on Rh, and can change or remove the moments, and with them the order and any gap."]}, "run_times": {"this_property": ["Our DFT code, r²SCAN single point with density of states, 2 runs (24 atoms, 135 k-points, 680-point k-mesh for the density of states, spin-polarised): 2.2 to 3.0 min each on 16 vCPUs (Intel Xeon).", "Of these, the runs added for the analysis of the shells (methods run: r²SCAN) used 47 vCPU-minutes.", "Of these, the runs added for the analysis of the Fermi level (methods run: r²SCAN) used 36 vCPU-minutes.", "A calculation may also rest on runs that weren't added for it."]}}